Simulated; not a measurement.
{"formula": "LiFe(HPO3)2", "space_group": "I-42d", "property": "band gap and magnetic moments under pressure", "method": {"name": "r²SCAN+U (U = 2.5 eV on Fe), from cells of slightly less and more volume with the shape and atoms relaxed, at 0 K", "program": "dft", "known_error": "In our tests of r²SCAN on nine mostly stiff crystals without moments, the gap's dE/d ln V was on average 1.0 eV from the measured one and its dE/dP 7 meV per GPa, though a soft crystal's error per GPa can be many times that, and those tests say nothing of a magnet's slopes."}, "notes": ["The remaining notes are on the crystal's structure and ground state.", "In our tests on oxides, the gap in r²SCAN with a U missed measured ones by 0.5 eV on average, and was about as often too wide as too narrow.", "r²SCAN+U can choose the wrong magnetic order, or give one to a crystal that really has none."], "caution": "Some of these results are doubtful; see the notes after them.", "structure": {"cell": {"a": 10.606, "c": 9.981}, "sites": [["Li", "8d", 0.0619, 0.25, 0.125], ["Fe", "8d", 0.7823, 0.25, 0.125], ["H", "16e", 0.0682, 0.6195, 0.8382], ["P", "16e", 0.0534, 0.7499, 0.8486], ["O", "16e", 0.0725, 0.7121, 0.2541], ["O", "16e", 0.0777, 0.2158, 0.7999], ["O", "16e", 0.1563, 0.688, 0.4875]], "relaxed_in": "r²SCAN+U (U = 2.5 eV on Fe)", "starting_structure": "a measured one from the Crystallography Open Database"}, "values": {"gap_slope_with_pressure_meV_per_GPa": 12.8, "gap_slope_with_log_volume_eV": -0.64, "least_direct_gap_slope_with_log_volume_eV": -0.65, "log_moment_slope_with_log_volume": 0.0, "hydrostatic_bulk_modulus_GPa": 49.7}, "ground_state": {"method": "r²SCAN+U", "program": "dft", "energy_above_hull_meV_per_atom": 43, "band_gap_eV": 3.01, "magnetic_order": "antiferromagnetic"}, "notes_on_the_results": {"notes": ["With 2% less and more volume (steps of 0.02 in ln V), and the shape and atoms relaxed, in the same magnetic order, the pressure changes by +1.02 and −0.97 GPa, which is a bulk modulus of 49.7 GPa. Each 1% of volume changes a by 0.26% and c by 0.49%.", "The r²SCAN+U gap changes by +10 meV when squeezed and by −16 meV when stretched, so dE/d ln V is −0.64 eV and dE/dP is 12.8 meV per GPa. The two sides differ, so that slope is rough.", "The gap stays direct, so the least direct gap has nearly the same slope.", "The integral of the spin density's size, which is 0.41 μB per atom, changes by 0.00% when squeezed and by 0.00% when stretched, so d ln m/d ln V is 0.00.", "A slope of under 1 eV in the volume is within the method's error, so even its sign is unsure."]}, "run_times": {"this_property": ["r²SCAN+U relaxation in a fixed cell, 5 runs (48 atoms, 4×4×4 k-mesh, spin-polarised): from 51 s (2 steps) to 2.0 min (6 steps) on 16 vCPUs (AMD EPYC), summing to 7.7 min.", "r²SCAN+U single point with band energies, 3 runs (48 atoms, 4×4×4 k-mesh, bands at 11 k-points, spin-polarised): 37 to 41 s each on 16 vCPUs (AMD EPYC), summing to 1.9 min.", "Together these used 2.6 vCPU-hours."]}}